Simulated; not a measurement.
{"material": "amorphous AlN on InGaAs₂", "family": "amorphous insulators on silicon, germanium and other cubic channels", "design": {"channel": "InGaAs2", "host": "Al", "guest": null, "share": 0.4, "nitrogen": 1}, "what": "band alignment of amorphous AlN and InGaAs₂(001), as the mean of 10 stacks", "method": "A stack is periodic, with two abrupt interfaces on InGaAs₂(001), and has no native oxide, interlayer or hydrogen. No fixed charge is added. Both of the channel's faces end in Ga and In. The insulator has just enough extra anions to take the electrons of the faces' cut bonds. The channel is an unstrained, ordered cell of eight atoms, and not a random alloy. The insulator was melted and quenched between the faces by the learned potential PET-MAD, with every mass set to 25 u, under restraints that keep the channel whole, its back bonds free of anions, the anions apart and the film unpolarised. Then r²SCAN relaxed it for up to about eight steps at one k-point, with the channel's inner planes held, and lined up the two sides by the potentials at their atoms. The insulator's edges are medians over 6 cells of the glass alone, which PET-MAD quenched and r²SCAN relaxed. They are from PBE0 with 1/ε∞ of exact exchange, in one snapshot of PET-MAD's zero-point and 300 K vibrations. The channel's edges are HSE06's at r²SCAN's lattice, with the valence edge raised as spin–orbit coupling raises r²SCAN's. The code is our DFT code, but for the channel's lattice and spin–orbit shift and the glass's ε∞, which are VASP's. VASP is version 6.6.1, in our patched build r9 for the channel, and our patched build r10 for the permittivity. Stacks and cells of the glass are tested by their structures, with limits of our own, and those that fail are left out of the means. A stack fails if no chain of bonds leads through its insulator, if it holds a molecule of N₂, or if it partly crystallised. A cell of the glass fails for either of the last two reasons, and also counts as partly crystallised if neighbouring cations' bond-order vectors q₆ overlap by over 0.5 on average. One with a bond between two anions is also run in r²SCAN on 2×2×2 k-points, and fails unless it has a gap of at least 0.5 eV there. Any that fail several tests are counted under only one. The method's own check against measurements was made without these tests. PET-MAD gives forces in two ways, as the gradient of its energy and by a quicker direct prediction, which needn't agree with it. The glass alone was quenched with the gradient. The stacks, and the glasses in the method's own check against measurements, were quenched with the direct forces. On average, the middles of the stacks' films are 98% as dense as the glass. The optical permittivity is from r²SCAN in VASP.", "check_against_measurements": {"summary": "This method failed its check, against internal photoemission from one group on 12 channels and photoemission from seven groups on silicon. Between channels, a change in the insulator's conduction edge over the channel's valence edge was 0.68 eV off (root mean square), where 0.5 was allowed and predicting no change gives 0.70. A change of insulator was 0.69 eV off for electrons, against 0.64, and 0.87 for holes, against 0.92. Without silica, both were about twice as far off as predicting no change. Against internal photoemission, the conduction edges of insulators other than silica lay 0.5 eV too low on silicon, on average, and 0.5 eV too high on germanium. Barriers for holes were 0.7 eV too high on average, and Al₂O₃'s and HfO₂'s on silicon 0.9 to 2.3 eV too high. Nine of the alloy channels weren't compared, SiGe among them. The channel's gap, which the barrier for electrons subtracts, is unchecked, as are the density, the permittivity and the bonds.", "properties": {}}, "caveats": ["The potential feels no long-range field, and it sets where the ions near the interface end up, and so the interface's dipole. Melting eight pairs again in r²SCAN moved their mean barriers by up to 0.7 eV, and the standard errors leave that out.", "A stack has a gap if r²SCAN gives it over 0.3 eV at its one k-point. The others are averaged in, and the mean is unsound if they are the majority.", "By our own rule, a cell is partly crystallised if its cations' strongest Bragg peak is over half a perfect crystal's. Glassy ones have 0.15 to 0.4 of it, and some lie between.", "The hybrid's gaps of these glasses can miss those of real films by about 2 eV either way. Silica's is 9.9 eV against a measured 8.9 (Afanas'ev and Stesmans, 2000)."], "percent_of_stacks_with_a_gap": 90.0, "channel_gap_ev": 0.52, "values": {"electron_barrier_ev": 2.009, "hole_barrier_ev": 1.175, "insulator_gap_ev": 3.704, "density_g_cm3": 2.978, "optical_permittivity": 4.407}, "standard_errors_of_sampling": {"electron_barrier_ev": 0.135, "hole_barrier_ev": 0.104, "insulator_gap_ev": 0.093, "density_g_cm3": 0.036, "optical_permittivity": 0.029}, "standard_deviation_between_stacks_ev": 0.326, "with_the_glass_edges_from": {"r2scan": {"electron_barrier_ev": 1.793, "hole_barrier_ev": 0.346}, "hse06": {"electron_barrier_ev": 1.868, "hole_barrier_ev": 1.005}, "dielectric_dependent_pbe0_at_rest": {"electron_barrier_ev": 2.141, "hole_barrier_ev": 1.264}}, "tests_of_the_structures": {"stacks": {"calculated": 10, "passed": 10}, "cells_of_the_glass": {"calculated": 6, "passed": 6}}, "definitions": "The barrier for holes is the channel's valence edge less the insulator's, and that for electrons is the insulator's conduction edge less the channel's. By our own rule, the glass's valence edge passes over one filled level for every 20 anions, which in oxides usually puts it 0.2 to 0.7 eV under the highest, and with nitrogen can put it further. Its conduction edge passes over up to as many empty levels that are spread over fewer than ten atoms.", "run_times": ["r²SCAN and HSE06 on the channel's crystal in our DFT code (8 atoms): 279 s on 16 vCPUs (AMD EPYC).", "melt and quench of the insulator on the channel with PET-MAD, 10 runs (298 atoms): 671 to 1,492 s each on 16 vCPUs (AMD EPYC, Intel Xeon).", "r²SCAN relaxation of the stack in our DFT code, 10 runs (298 atoms): 387 to 1,276 s each on 16 vCPUs (Intel Xeon).", "melt, quench and vibrations of the glass with PET-MAD, on its energy's gradient, 6 runs (142 atoms): 4,654 to 4,740 s each on 4 vCPUs (AMD EPYC).", "r²SCAN relaxation of the glass in our DFT code, 6 runs (142 atoms): 60 to 143 s each on 16 vCPUs (AMD EPYC, Intel Xeon).", "levels of the glass in our DFT code, once with HSE06 and twice with dielectric-dependent PBE0, 6 runs (142 atoms): 159 to 272 s each on 16 vCPUs (AMD EPYC, Intel Xeon)."]}